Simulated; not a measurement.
{"material": "amorphous Sn₇₉In₂₁ oxide", "nominal_atomic_percent": {"In": 7.25, "O": 65.46, "Sn": 27.29}, "how_its_cells_were_made": "The learned potential PET-MAD-S 1.6 cooled 6 melts of about 100 atoms (starting temperature 3300 to 3800 K) at 75 to 230 K/ps, with its pressure corrected to DFT's, to 45% of their starting temperature, and then to 300 K in a few ps. VASP, in r²SCAN+rVV10 without spin, then relaxed each glass's atoms and volume at 0 K. Springs kept the hot anions from pairing. So fast a quench leaves more disorder than a real glass has, and the composition may really crystallise or unmix.", "cell": "Number 5 of 6. One cell's values scatter about the glass's.", "atoms_in_the_cell": {"In": 8, "O": 66, "Sn": 27}, "structure": {"method": "A learned potential's quench, last relaxed in r²SCAN+rVV10 by our DFT code.", "cubic_cell_side_angstrom": 10.876, "positions_angstrom": {"In": [[4.94, 0.32, 0.23], [1.04, 4.55, 1.62], [9.89, 3.59, 7.72], [9.66, 6.94, 2.15], [5.9, 5.68, 8.18], [4.64, 0.23, 5.96], [9.14, 1.84, 0.4], [1.93, 2.41, 6.04]], "O": [[8.53, 6.32, 4.11], [9.1, 0.22, 9.85], [6.04, 9.83, 1.41], [8.38, 0.81, 2.18], [7.46, 6.15, 9.44], [1.42, 2.25, 3.94], [8.21, 10.02, 7.18], [2.5, 8.77, 2.08], [8.3, 3.18, 3.36], [1.26, 6.4, 7.75], [9.75, 0.66, 4.51], [10.8, 10.7, 1.44], [4.28, 2.24, 10.19], [3.88, 4.01, 3.21], [0.09, 7.85, 0.51], [6.02, 5.13, 4.23], [3.58, 6.76, 4.1], [1.35, 1.49, 9.8], [10.65, 8.48, 3.39], [2.57, 7.48, 9.9], [2.78, 4.35, 5.68], [4.01, 4.93, 9.14], [4.79, 9.26, 7.07], [2.35, 9.09, 7.85], [7.96, 9.24, 3.93], [9.88, 5.6, 8.77], [7.92, 4.43, 6.85], [5.96, 7.95, 4.84], [1.87, 8.03, 5.37], [7.94, 6.43, 1.03], [10.53, 2.86, 1.81], [8.67, 8.95, 1.36], [2.42, 3.09, 1.15], [10.33, 5.46, 0.56], [6.77, 1.29, 10.41], [6.6, 3.76, 9.11], [0.82, 9.93, 10.01], [5.67, 7.5, 2.15], [4.17, 6.71, 7.2], [10.47, 8.14, 8.81], [5.42, 2.09, 1.94], [1.84, 3.57, 8.05], [3.29, 10.24, 10.15], [4.02, 9.66, 4.42], [6.54, 2.73, 5.16], [3.22, 0.47, 1.7], [5.18, 4.94, 0.8], [5.89, 1.0, 7.53], [5.77, 9.83, 9.57], [2.95, 6.1, 1.73], [1.79, 4.98, 10.42], [8.43, 1.82, 7.58], [9.66, 7.67, 6.4], [7.14, 7.13, 7.04], [7.72, 3.52, 0.82], [5.09, 4.05, 6.95], [9.57, 3.25, 9.77], [9.95, 3.81, 5.25], [0.53, 5.94, 3.07], [0.27, 10.23, 7.06], [5.18, 7.39, 10.1], [8.09, 8.63, 9.73], [0.07, 1.94, 6.91], [2.89, 0.9, 7.09], [6.14, 0.22, 4.23], [3.89, 1.89, 4.75]], "Sn": [[3.2, 2.15, 2.75], [10.28, 2.52, 3.73], [4.76, 5.8, 2.71], [9.58, 0.47, 6.56], [1.83, 10.12, 0.86], [6.83, 8.05, 0.45], [9.49, 10.08, 2.9], [3.69, 6.08, 10.77], [6.92, 1.73, 3.25], [5.92, 3.15, 0.05], [4.07, 8.76, 8.94], [9.86, 9.38, 10.59], [4.68, 3.79, 5.03], [6.69, 2.8, 7.32], [7.28, 0.02, 8.81], [2.48, 3.06, 9.94], [2.83, 5.22, 7.47], [1.7, 0.05, 8.47], [1.72, 7.52, 3.36], [7.92, 7.82, 5.3], [5.76, 9.29, 3.33], [8.7, 7.27, 8.26], [8.62, 4.91, 10.54], [0.69, 8.22, 6.97], [8.01, 4.52, 4.82], [0.62, 6.59, 9.84], [4.03, 8.02, 5.64]]}}, "density": {"method": "The volume that VASP's r²SCAN+rVV10 gave after the learned potential's quench.", "known_error": "It was 4% from the measured density (root mean square) in 45 oxide glasses and dense films.", "g_per_cm3": 6.69}, "thermal_conductivity": {"method": "Calculated by the harmonic theory of Allen and Feldman, in r²SCAN+rVV10 without spin, by our plane-wave PAW DFT code. That relaxed the cell's atoms again at its volume, to 0.003 eV/Å, and found its force constants by perturbation theory, at 500 eV and Γ. They were interpolated to 4×4×4 wavevectors, with the long-ranged forces of the Born charges. A mode's diffusivity sums its couplings to the others by the heat flux, and we gave that sum's delta function a Gaussian's standard deviation of 1.1 meV, which is four spacings of the lower half of the modes. The modes have Bose–Einstein statistics, and the structure is frozen at every temperature. Anharmonicity, the long free paths of sound waves, any electrons' heat and a film's interfaces are left out.", "known_error": "It usually reads low, and it failed its check on films. For about 55 bulk oxide glasses at room temperature, it gave a median 0.8 of the measured value, and 0.65 to 1.1 for eight in ten. About a quarter of those were measured as diffusivities, which we multiplied by our own heat capacities. For 19 oxide and nitride films the median was 0.8 too, but that range was 0.5 to 1.6, and it predicted the changes between one laboratory's films no better than assuming none. In–Zn and In–Ga–Zn oxides read 0.45 to 0.75, and no oxide of Hf or Zr could be checked. Other temperatures are nearly unchecked, and the cold values can be much lower still, as Si₃N₄'s was at 100 K.", "cautions": ["Some of these results are doubtful; see the notes after them."], "at_300_k_w_per_m_k": 0.848, "along_x_y_and_z_at_300_k_w_per_m_k": [0.901, 0.824, 0.819], "by_temperature_w_per_m_k": {"100 K": 0.442, "150 K": 0.598, "200 K": 0.711, "250 K": 0.791, "300 K": 0.848, "400 K": 0.918, "500 K": 0.957, "600 K": 0.98}, "notes_on_the_results": {"cautions": ["In this cell, some interpolated modes away from Γ are imaginary, and are left out."]}}, "dielectric_response": {"method": "Perturbation theory in r²SCAN+rVV10 by our DFT code, on a shifted 2×2×2 mesh, with the ions' part from the harmonic modes at Γ. One soft mode can dominate that part in a cell.", "known_error": "These weren't themselves checked against measurements. In 356 oxide cells both constants were a median 2% above those of a method in VASP, whose static constant erred by about 25% against measured oxides. That one was 1.6 to 1.8 times too high for five of nine films with much La or Zr, and only 0.4 to 0.6 of the four highest measured constants, those of Nb₂O₅, SrTa₂O₆, LaLuO₃ and a bismuth borate.", "electronic_dielectric_constant": 4.37, "static_dielectric_constant": 15.7, "mean_born_charges_e": {"In": 3.46, "O": -2.1, "Sn": 4.11}}, "notes_on_the_results": {"remarks": ["2 of the 6 melts showed Bragg peaks at first, and ended amorphous only when cooled again, faster."]}, "run_times": ["r²SCAN+rVV10 relaxation, perturbation theory with a field and Allen–Feldman sums in our DFT code (101 atoms): 577 s on 16 vCPUs (AMD EPYC)."]}